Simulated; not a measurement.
{"property": "core-level binding energies and their shifts (XPS)", "surface": "bare Rh(111)", "species": "NbCl5 (niobium pentachloride), after a reaction on the surface. It is split into Cl4Nb (bonded to the surface's Rh) and Cl (bonded to the surface's Rh). Within the adsorbate 1 Nb–Cl bond opened.", "structure_from": "r²SCAN+rVV10 in our DFT code relaxed it, after a search with a learned potential. That search was for the whole adsorbate and met this product on the way, so other products may lie lower, and the barrier to it wasn't calculated. In that functional it lies at -4.41 eV from the clean slab and the free adsorbate.", "series": ["Core levels of the products of the adsorption of the compounds MCl5 on bare Rh(111), changing the central atom M", "Core levels of the products of the adsorption of NbCl5 on the close-packed faces of bare metals, changing the metal"], "slab": "The slab was cut from the bulk crystal, with 4 atomic layers. The lowest 2 are held at the bulk's places. Here its cell has 64 Rh, Nb and 5 Cl in all, on 0.99 nm², which makes 1.01 of the added species per nm².", "definition": "A binding energy is the energy that takes one electron out of that atom's core shell, with the other electrons relaxed and the nuclei held, as in the main line of an X-ray photoelectron spectrum (XPS). It counts from the Fermi level. For a shift from a gas, the clean face's work function is added. A shift is this line less the other, so that a positive one is a higher binding energy. Its initial-state part is the change in the depth of the shell's Kohn–Sham level without a hole, and its final-state part is the rest, which is negative where the hole is better screened. Satellites, multiplets and vibrations are left out.", "method": "Plane-wave PAW DFT in VASP 6.6.1, in r²SCAN, RPBE and PBEsol, all on that one structure, with a cutoff of 450 eV, real-space projectors, Gaussian smearing of 0.15 eV, a Γ-centred 3×3 mesh, and the Coulomb kernel cut off across the vacuum. The PAW files are Rh, Nb_sv and Cl_GW. Each energy is the difference of two self-consistent total energies, with and without the hole (ΔSCF). The hole is spherical and has no spin, and the rest of the core is frozen. The runs have no spin. The electron goes to the Fermi level. Our own classical correction, for a charge and its mirror image with the calculated dipole, takes out the repulsion of the hole's periodic images. Charges are Bader's, from critic2, and count the hole's own. They're only a rough guide to a shift, since a hole makes its atom's basin swell, and the border between two atoms of one element moves easily. So a species' gain of Bader electrons overstates what the hole draws from the slab, most of all where its atom is bonded to the surface. A bond here is a distance within about 0.4 Å of the sum of two covalent radii.", "scale": "The calculation gives only differences, so each functional is made to match one measured line of each element, which no shift depends on: Nb 3d5/2 at 202.3 eV from the Fermi level in niobium (as given by the X-Ray Data Booklet); Cl 2p3/2 at 207.39 eV in HCl gas (as given by Beach, 1985); Rh 3d5/2 at 307.2 eV from the Fermi level in rhodium (as given by the X-Ray Data Booklet).", "known_errors": "Our lab check was on faces of metals, clean and with atoms or small molecules. r²SCAN missed 19 measured shifts of the substrate's own top atoms by 0.07 eV on average, or 20% of their mean size (RPBE by 0.06 eV and PBEsol by 0.06 eV), and by 0.1 at most, and had the right sign in 15 of the 15 of 0.2 eV or more. It missed 34 binding energies by 0.20 eV on average, or 0.05% (RPBE by 0.26 eV and PBEsol by 0.27 eV), and by 0.7 at most. In a change of those from one species or surface to another it missed by 0.29 eV, or 23% of the changes' mean size. That met our own marks. It had no case like this one, with such a species on this sort of substrate, so these values' errors may be larger. A transition metal's own line in a compound is less sure: r²SCAN missed 6 measured shifts of Ti, Cr, Fe and Co between gases by 0.45 eV on average, or 18% (HSE06 by 0.30 eV). The scale of Nb is set in a metallic crystal, and carries over to other materials less well. On such scales r²SCAN's binding energies of gases were off from measurements by -0.1 to +0.1 eV for Sn, -1.2 to -0.3 eV for Ti, -1.1 to -0.3 eV for Cr, +0.3 to +0.4 eV for Fe and +0.2 to +0.9 eV for Co (at most 0.3%), and no other element was tested. A distance between such a line and another element's has that error too, and shifts between like compounds should be surer. On the molecules by which we chose the PAW files, r²SCAN's shifts differed on average from those of all-electron PySCF, whose whole core relaxes, by 0.12 eV for Nb (5%; 2 molecules; 0.08 eV in the final-state part alone) and 0.09 eV for Cl (3%; 7 molecules; 0.03 eV in the final-state part alone). No all-electron calculation has tested the frozen core of Rh. In tests on Al, Cu or Ru, a line moved by 0.02 eV on average and 0.07 at most with the holes twice as far apart, at the same coverage (6 holes, in PBEsol); by 0.01 eV on average and 0.02 at most with a finer k-mesh (6 holes, in PBEsol); by 0.04 eV on average and 0.14 at most with a cutoff of 600 eV and exact projectors (6 holes, in r²SCAN). At the top of a tall species the holes' distance moved one by 0.11 eV. No thicker slab of a metal was tested. No shift of a surface species from a free molecule was checked against measurements, and such a one also has the error of the face's vacuum level. The lines are for this coverage, and include the field of the species in the other cells. In three PBEsol tests outside metals, a quarter of the coverage moved a line by 0.14 to 0.37 eV, or 14 to 27% of the species' change to the vacuum level. A line also depends on its structure: bonds 0.02 Å shorter moved one molecule's Hf 4f by 0.22 eV.", "substrate": {"about": "Its own lines are of a hole in a supercell of 64 atoms of the bulk crystal, at the slab's calculated lattice. The scales' crystals have lattices of their own, so even a pure metal's line can differ a little from the one that sets its scale.", "binding_energy_eV": {"Rh 3d5/2": {"r²SCAN": 307.22, "RPBE": 307.22, "PBEsol": 307.22}}, "clean_face's_work_function_eV": {"r²SCAN": 5.14, "RPBE": 4.97, "PBEsol": 5.29}, "work_function_with_the_species_in_r²SCAN_eV": 5.34}, "lines": [{"line": "Nb 3d5/2", "atom": "Nb1", "which_is": "Nb in Cl4Nb, bonded to 4 Cl, and to 3 Rh of the surface", "atoms_like_it_with_itself": 1, "bond_lengths_ang": {"Cl": [2.32, 2.45, 2.48, 2.48], "surface Rh": [2.3, 2.75, 2.96]}, "height_over_the_clean_face's_outermost_heavy_atom_ang": 2.2, "binding_energy_eV": {"r²SCAN": 204.71, "RPBE": 204.48, "PBEsol": 204.44}, "shifts": [{"from": "free NbCl5's Nb bonded to 5 Cl", "eV": {"r²SCAN": -4.87, "RPBE": -4.72, "PBEsol": -4.4}, "initial-state_part_in_r²SCAN_eV": -1.67, "final-state_part_in_r²SCAN_eV": -3.2}], "in_r²SCAN": {"bader_charge_without_and_with_the_hole_e": [1.9, 1.49], "species'_gain_of_bader_electrons_with_the_hole": 1.23, "correction_for_the_hole's_images_already_included_eV": 0.0}}, {"line": "Cl 2p3/2", "atom": "Cl2", "which_is": "Cl, bonded to 3 Rh of the surface", "atoms_like_it_with_itself": 1, "bond_lengths_ang": {"surface Rh": [2.37, 2.43, 2.45]}, "height_over_the_clean_face's_outermost_heavy_atom_ang": 1.8, "binding_energy_eV": {"r²SCAN": 198.58, "RPBE": 198.66, "PBEsol": 198.73}, "shifts": [{"from": "free NbCl5's Cl bonded to Nb (the mean of 5 such atoms, at 205.83 eV in r²SCAN, which lie from 205.43 to 206.10)", "eV": {"r²SCAN": -2.12, "RPBE": -2.09, "PBEsol": -1.82}, "initial-state_part_in_r²SCAN_eV": 0.67, "final-state_part_in_r²SCAN_eV": -2.79}], "in_r²SCAN": {"bader_charge_without_and_with_the_hole_e": [-0.38, 0.0], "species'_gain_of_bader_electrons_with_the_hole": 0.7, "correction_for_the_hole's_images_already_included_eV": 0.0}}, {"line": "Cl 2p3/2", "atom": "Cl3", "which_is": "Cl in Cl4Nb, bonded to Nb, and to Rh of the surface", "atoms_like_it_with_itself": 3, "bond_lengths_ang": {"Nb": [2.45], "surface Rh": [2.39]}, "height_over_the_clean_face's_outermost_heavy_atom_ang": 2.5, "binding_energy_eV": {"r²SCAN": 198.47, "RPBE": 198.5, "PBEsol": 198.52}, "shifts": [{"from": "free NbCl5's Cl bonded to Nb (the mean of 5 such atoms, at 205.83 eV in r²SCAN, which lie from 205.43 to 206.10)", "eV": {"r²SCAN": -2.22, "RPBE": -2.25, "PBEsol": -2.02}, "initial-state_part_in_r²SCAN_eV": 0.17, "final-state_part_in_r²SCAN_eV": -2.39}], "in_r²SCAN": {"bader_charge_without_and_with_the_hole_e": [-0.5, -0.02], "species'_gain_of_bader_electrons_with_the_hole": 0.71, "range_of_the_like_atoms'_initial-state_shifts_from_this_one_eV": [-0.19, 0.05], "correction_for_the_hole's_images_already_included_eV": -0.01}}, {"line": "Cl 2p3/2", "atom": "Cl4", "which_is": "Cl in Cl4Nb, bonded to Nb", "atoms_like_it_with_itself": 1, "bond_lengths_ang": {"Nb": [2.32]}, "height_over_the_clean_face's_outermost_heavy_atom_ang": 3.8, "binding_energy_eV": {"r²SCAN": 198.01, "RPBE": 198.05, "PBEsol": 198.06}, "shifts": [{"from": "free NbCl5's Cl bonded to Nb (the mean of 5 such atoms, at 205.83 eV in r²SCAN, which lie from 205.43 to 206.10)", "eV": {"r²SCAN": -2.68, "RPBE": -2.7, "PBEsol": -2.49}, "initial-state_part_in_r²SCAN_eV": -0.72, "final-state_part_in_r²SCAN_eV": -1.96}], "in_r²SCAN": {"bader_charge_without_and_with_the_hole_e": [-0.54, 0.03], "species'_gain_of_bader_electrons_with_the_hole": 0.82, "correction_for_the_hole's_images_already_included_eV": -0.07}}, {"line": "Rh 3d5/2", "atom": "Rh5", "which_is": "surface Rh bonded to 9 Rh, and to Cl and Nb of the species", "atoms_like_it_with_itself": 2, "bond_lengths_ang": {"Rh": "2.63 to 2.76", "species Cl": [2.42], "species Nb": [2.75]}, "height_over_the_clean_face's_outermost_heavy_atom_ang": 0.1, "binding_energy_eV": {"r²SCAN": 306.95, "RPBE": 306.95, "PBEsol": 306.95}, "shifts": [{"from": "the substrate's own line", "eV": {"r²SCAN": -0.27, "RPBE": -0.27, "PBEsol": -0.27}, "initial-state_part_in_r²SCAN_eV": -0.38, "final-state_part_in_r²SCAN_eV": 0.11}], "in_r²SCAN": {"bader_charge_without_and_with_the_hole_e": [-0.03, -0.13], "range_of_the_like_atoms'_initial-state_shifts_from_this_one_eV": [0.0, 0.06], "correction_for_the_hole's_images_already_included_eV": 0.0}}, {"line": "Rh 3d5/2", "atom": "Rh6", "which_is": "surface Rh bonded to 9 Rh, and to Cl of the species", "atoms_like_it_with_itself": 4, "bond_lengths_ang": {"Rh": "2.63 to 2.76", "species Cl": [2.43]}, "height_over_the_clean_face's_outermost_heavy_atom_ang": 0.0, "binding_energy_eV": {"r²SCAN": 306.91, "RPBE": 306.9, "PBEsol": 306.91}, "shifts": [{"from": "the substrate's own line", "eV": {"r²SCAN": -0.31, "RPBE": -0.32, "PBEsol": -0.31}, "initial-state_part_in_r²SCAN_eV": -0.39, "final-state_part_in_r²SCAN_eV": 0.08}], "in_r²SCAN": {"bader_charge_without_and_with_the_hole_e": [0.07, -0.05], "range_of_the_like_atoms'_initial-state_shifts_from_this_one_eV": [-0.04, 0.09], "correction_for_the_hole's_images_already_included_eV": 0.0}}, {"line": "Rh 3d5/2", "atom": "Rh7", "which_is": "surface Rh bonded to 9 Rh, and to Nb of the species", "atoms_like_it_with_itself": 1, "bond_lengths_ang": {"Rh": "2.66 to 2.76", "species Nb": [2.3]}, "height_over_the_clean_face's_outermost_heavy_atom_ang": 0.1, "binding_energy_eV": {"r²SCAN": 307.36, "RPBE": 307.3, "PBEsol": 307.26}, "shifts": [{"from": "the substrate's own line", "eV": {"r²SCAN": 0.14, "RPBE": 0.08, "PBEsol": 0.04}, "initial-state_part_in_r²SCAN_eV": -0.23, "final-state_part_in_r²SCAN_eV": 0.37}], "in_r²SCAN": {"bader_charge_without_and_with_the_hole_e": [-0.26, -0.33], "correction_for_the_hole's_images_already_included_eV": 0.0}}], "agreement_of_the_functionals": {"shifts_whose_sign_they_agree_on": 6, "shifts_whose_sign_they_disagree_on": 0, "other_shifts_within_0.1_eV_of_zero_in_one_or_more": 1, "their_mean_span": "0.19 eV, or 10% of the shifts' mean size"}, "clean_face's_top_atoms'_binding_energies_in_r²SCAN_eV": ["Rh bonded to 9 Rh, 0.0 Å deep: 306.79", "Rh bonded to 12 Rh, 2.2 Å deep: 307.41"], "structure": {"about": "In Å, with z along the outward normal. The atoms with lines are numbered, and the rest of the species and the slab's nearest atoms follow.", "cell_ang": [[10.714, 0.0, 0.0], [-5.357, 9.279, 0.0], [0.0, 0.0, 21.0]], "atoms": ["Nb1 0.00 0.00 0.00", "Cl2 -0.28 -4.15 -0.34", "Cl3 -2.00 1.39 0.31", "Cl4 -0.81 -1.44 1.63", "Rh5 1.10 1.40 -2.10", "Rh6 -1.64 -3.27 -2.14", "Rh7 -0.29 -0.98 -2.07", "Cl 2.24 -1.03 0.29", "Cl 1.28 2.11 0.21", "Rh -0.25 -5.66 -2.16", "Rh 2.47 -0.99 -2.09", "Rh -1.63 1.38 -2.05", "Rh 1.11 -3.29 -2.16", "Rh -2.90 -2.52 -4.32", "Rh 2.41 3.68 -2.20", "Rh -4.29 -3.28 -2.19", "Rh -2.97 -0.98 -2.19", "Rh 3.78 1.35 -2.21", "Rh -0.26 2.10 -4.30", "Rh -0.27 3.72 -2.20", "Rh -1.59 -4.84 -4.34", "Rh 2.43 2.12 -4.35", "Rh -0.25 -2.52 -4.34", "Rh 1.08 -0.19 -4.30", "Rh -1.58 -0.19 -4.32", "Rh 1.07 -7.94 -2.20", "Rh -2.91 3.67 -2.20"]}, "run_times": ["the ground state of a slab in VASP, in PBEsol and then RPBE and then r²SCAN (70 atoms): 2,041 s on 16 vCPUs (AMD EPYC).", "a core hole of a slab in VASP, in PBEsol and then RPBE and then r²SCAN, 7 runs (70 atoms): 2,095 to 3,972 s each on 16 vCPUs (AMD EPYC, Intel Xeon)."]}